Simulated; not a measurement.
{"series": "recombinative desorption, as the site changes (reaction: Br* + H* → HBr(g); crystal: 4H-SiC; face: (000-1) with bilayer steps; cover of the other sites: H)", "what_changes": "the site", "about": "These values are gathered from the members' own records, and the series may have further members that aren't given here. A pair of members is compared in the methods that have both. The methods disagree on it if two put it in opposite orders, each by more than any stated margin, and it's otherwise too close to tell if one is within that margin. Signs are counted likewise. A percentage is null where the mean size is within the margin. Agreement between methods doesn't show that they're right.", "quantities": [{"quantity": "the barrier from the lowest earlier minimum on the surface to the saddle, in eV", "methods_and_checks": ["Plane-wave PAW DFT on slabs in the DFT code, with no zero-point terms. A learned potential proposed the structures, r²SCAN+rVV10 converged them, and any other method is a single point on those. This sort of step missed our check against measurements. Against 6 measured barriers to the desorption of H₂ from Si, Ge and diamond, and of HCl and HBr from Ge, with zero-point terms added and the lowest of our mechanisms for each, r²SCAN+rVV10 was off by 0.33 eV on average (15% of their mean size), and too high in 4. On the same structures the error was 0.34 eV (15%) in HSE06-D3(BJ), 0.43 eV (19%) in rev-vdW-DF2, 0.49 eV (21%) in RPBE. Of 8 differences over 0.3 eV between those cases, r²SCAN+rVV10 had the right sign in 8, and was off by 0.63 eV (39%) on average. Most of the references rest on desorption peaks with an assumed prefactor, and are uncertain by about 15%. The largest misses, on diamond, are each for one mechanism. RPBE has no dispersion term, so can put a state that dispersion binds, as it does a large adsorbed molecule, far too high. The methods' agreement is therefore also counted without it."], "members": [{"member": "at an atom of a step's edge and a top atom bonded to it (Si–Br and C–H)", "note": "Its own record lists a doubt. Its saddle is very loose, or another motion's.", "r²SCAN+rVV10": 3.65, "HSE06-D3(BJ)": 3.71, "rev-vdW-DF2": 3.45, "RPBE": 3.29, "ωB97M-V": 3.7}, {"member": "at an atom of a step's edge and the lower terrace's nearest (Si–Br and C–H)", "note": "Its own record lists a doubt.", "r²SCAN+rVV10": 4.13, "HSE06-D3(BJ)": 4.34, "rev-vdW-DF2": 3.94, "RPBE": 3.74}, {"member": "at two neighbouring atoms of a step's edge (Si–Br and Si–H)", "note": "Its own record lists a doubt. Its saddle is very loose, or another motion's.", "r²SCAN+rVV10": 3.94, "HSE06-D3(BJ)": 4.11, "rev-vdW-DF2": 3.84, "RPBE": 3.45, "ωB97M-V": 4.42}], "agreement": {"margin": 0.03, "all methods but RPBE": {"on_each_member's_sign": {"agree": 3, "disagree": 0}, "on_each_pair's_order": {"agree": 3, "disagree": 0}}, "all methods": {"on_each_member's_sign": {"agree": 3, "disagree": 0}, "on_each_pair's_order": {"agree": 3, "disagree": 0}}, "HSE06-D3(BJ) against r²SCAN+rVV10": {"on_each_member's_sign": {"agree": 3, "disagree": 0}, "on_each_pair's_order": {"agree": 3, "disagree": 0}, "mean_difference": 0.147, "mean_absolute_difference_as_percent_of_the_mean_size": 3.8, "mean_absolute_difference_in_changes_between_members_as_percent_of_their_mean_size": 31.2}, "rev-vdW-DF2 against r²SCAN+rVV10": {"on_each_member's_sign": {"agree": 3, "disagree": 0}, "on_each_pair's_order": {"agree": 3, "disagree": 0}, "mean_difference": -0.163, "mean_absolute_difference_as_percent_of_the_mean_size": 4.2, "mean_absolute_difference_in_changes_between_members_as_percent_of_their_mean_size": 20.8}, "ωB97M-V against r²SCAN+rVV10": {"on_each_member's_sign": {"agree": 2, "disagree": 0}, "on_each_pair's_order": {"agree": 1, "disagree": 0}, "mean_difference": 0.265, "mean_absolute_difference_as_percent_of_the_mean_size": 7.0, "mean_absolute_difference_in_changes_between_members_as_percent_of_their_mean_size": 148.3}, "RPBE against r²SCAN+rVV10": {"on_each_member's_sign": {"agree": 3, "disagree": 0}, "on_each_pair's_order": {"agree": 3, "disagree": 0}, "mean_difference": -0.413, "mean_absolute_difference_as_percent_of_the_mean_size": 10.6, "mean_absolute_difference_in_changes_between_members_as_percent_of_their_mean_size": 27.1}}}, {"quantity": "the largest rise on the whole way from the reactants to the products, any desorption included, in eV", "methods_and_checks": ["Plane-wave PAW DFT on slabs in the DFT code, with no zero-point terms. A learned potential proposed the structures, r²SCAN+rVV10 converged them, and any other method is a single point on those. This sort of step missed our check against measurements. Against 6 measured barriers to the desorption of H₂ from Si, Ge and diamond, and of HCl and HBr from Ge, with zero-point terms added and the lowest of our mechanisms for each, r²SCAN+rVV10 was off by 0.33 eV on average (15% of their mean size), and too high in 4. On the same structures the error was 0.34 eV (15%) in HSE06-D3(BJ), 0.43 eV (19%) in rev-vdW-DF2, 0.49 eV (21%) in RPBE. Of 8 differences over 0.3 eV between those cases, r²SCAN+rVV10 had the right sign in 8, and was off by 0.63 eV (39%) on average. Most of the references rest on desorption peaks with an assumed prefactor, and are uncertain by about 15%. The largest misses, on diamond, are each for one mechanism. RPBE has no dispersion term, so can put a state that dispersion binds, as it does a large adsorbed molecule, far too high. The methods' agreement is therefore also counted without it."], "members": [{"member": "at an atom of a step's edge and a top atom bonded to it (Si–Br and C–H)", "note": "Its own record lists a doubt.", "r²SCAN+rVV10": 3.93, "HSE06-D3(BJ)": 4.07, "rev-vdW-DF2": 3.71, "RPBE": 3.3, "ωB97M-V": 4.03}, {"member": "at an atom of a step's edge and the lower terrace's nearest (Si–Br and C–H)", "note": "Its own record lists a doubt.", "r²SCAN+rVV10": 4.56, "HSE06-D3(BJ)": 4.85, "rev-vdW-DF2": 4.43, "RPBE": 3.84}, {"member": "at two neighbouring atoms of a step's edge (Si–Br and Si–H)", "note": "Its own record lists a doubt. The program warned of one of its states in RPBE.", "r²SCAN+rVV10": 4.11, "HSE06-D3(BJ)": 4.35, "rev-vdW-DF2": 4.02, "RPBE": 3.45, "ωB97M-V": 4.6}], "agreement": {"margin": 0.03, "all methods but RPBE": {"on_each_member's_sign": {"agree": 3, "disagree": 0}, "on_each_pair's_order": {"agree": 3, "disagree": 0}}, "all methods": {"on_each_member's_sign": {"agree": 3, "disagree": 0}, "on_each_pair's_order": {"agree": 3, "disagree": 0}}, "HSE06-D3(BJ) against r²SCAN+rVV10": {"on_each_member's_sign": {"agree": 3, "disagree": 0}, "on_each_pair's_order": {"agree": 3, "disagree": 0}, "mean_difference": 0.223, "mean_absolute_difference_as_percent_of_the_mean_size": 5.3, "mean_absolute_difference_in_changes_between_members_as_percent_of_their_mean_size": 23.8}, "rev-vdW-DF2 against r²SCAN+rVV10": {"on_each_member's_sign": {"agree": 3, "disagree": 0}, "on_each_pair's_order": {"agree": 3, "disagree": 0}, "mean_difference": -0.147, "mean_absolute_difference_as_percent_of_the_mean_size": 3.5, "mean_absolute_difference_in_changes_between_members_as_percent_of_their_mean_size": 20.6}, "ωB97M-V against r²SCAN+rVV10": {"on_each_member's_sign": {"agree": 2, "disagree": 0}, "on_each_pair's_order": {"agree": 1, "disagree": 0}, "mean_difference": 0.295, "mean_absolute_difference_as_percent_of_the_mean_size": 7.3, "mean_absolute_difference_in_changes_between_members_as_percent_of_their_mean_size": 216.7}, "RPBE against r²SCAN+rVV10": {"on_each_member's_sign": {"agree": 3, "disagree": 0}, "on_each_pair's_order": {"agree": 3, "disagree": 0}, "mean_difference": -0.67, "mean_absolute_difference_as_percent_of_the_mean_size": 16.0, "mean_absolute_difference_in_changes_between_members_as_percent_of_their_mean_size": 14.3}}}, {"quantity": "the reaction energy, in eV", "methods_and_checks": ["Plane-wave PAW DFT on slabs in the DFT code, with no zero-point terms. A learned potential proposed the structures, r²SCAN+rVV10 converged them, and any other method is a single point on those. This sort of step missed our check against measurements. Against 6 measured barriers to the desorption of H₂ from Si, Ge and diamond, and of HCl and HBr from Ge, with zero-point terms added and the lowest of our mechanisms for each, r²SCAN+rVV10 was off by 0.33 eV on average (15% of their mean size), and too high in 4. On the same structures the error was 0.34 eV (15%) in HSE06-D3(BJ), 0.43 eV (19%) in rev-vdW-DF2, 0.49 eV (21%) in RPBE. Of 8 differences over 0.3 eV between those cases, r²SCAN+rVV10 had the right sign in 8, and was off by 0.63 eV (39%) on average. Most of the references rest on desorption peaks with an assumed prefactor, and are uncertain by about 15%. The largest misses, on diamond, are each for one mechanism. RPBE has no dispersion term, so can put a state that dispersion binds, as it does a large adsorbed molecule, far too high. The methods' agreement is therefore also counted without it."], "members": [{"member": "at an atom of a step's edge and a top atom bonded to it (Si–Br and C–H)", "note": "Its own record lists a doubt.", "r²SCAN+rVV10": 3.93, "HSE06-D3(BJ)": 4.07, "rev-vdW-DF2": 3.71, "RPBE": 3.14, "ωB97M-V": 4.03}, {"member": "at an atom of a step's edge and the lower terrace's nearest (Si–Br and C–H)", "note": "Its own record lists a doubt.", "r²SCAN+rVV10": 4.56, "HSE06-D3(BJ)": 4.85, "rev-vdW-DF2": 4.43, "RPBE": 3.84}, {"member": "at two neighbouring atoms of a step's edge (Si–Br and Si–H)", "note": "Its own record lists a doubt. The program warned of one of its states in RPBE.", "r²SCAN+rVV10": 4.11, "HSE06-D3(BJ)": 4.35, "rev-vdW-DF2": 4.02, "RPBE": 3.39, "ωB97M-V": 4.6}], "agreement": {"margin": 0.03, "all methods but RPBE": {"on_each_member's_sign": {"agree": 3, "disagree": 0}, "on_each_pair's_order": {"agree": 3, "disagree": 0}}, "all methods": {"on_each_member's_sign": {"agree": 3, "disagree": 0}, "on_each_pair's_order": {"agree": 3, "disagree": 0}}, "HSE06-D3(BJ) against r²SCAN+rVV10": {"on_each_member's_sign": {"agree": 3, "disagree": 0}, "on_each_pair's_order": {"agree": 3, "disagree": 0}, "mean_difference": 0.223, "mean_absolute_difference_as_percent_of_the_mean_size": 5.3, "mean_absolute_difference_in_changes_between_members_as_percent_of_their_mean_size": 23.8}, "rev-vdW-DF2 against r²SCAN+rVV10": {"on_each_member's_sign": {"agree": 3, "disagree": 0}, "on_each_pair's_order": {"agree": 3, "disagree": 0}, "mean_difference": -0.147, "mean_absolute_difference_as_percent_of_the_mean_size": 3.5, "mean_absolute_difference_in_changes_between_members_as_percent_of_their_mean_size": 20.6}, "ωB97M-V against r²SCAN+rVV10": {"on_each_member's_sign": {"agree": 2, "disagree": 0}, "on_each_pair's_order": {"agree": 1, "disagree": 0}, "mean_difference": 0.295, "mean_absolute_difference_as_percent_of_the_mean_size": 7.3, "mean_absolute_difference_in_changes_between_members_as_percent_of_their_mean_size": 216.7}, "RPBE against r²SCAN+rVV10": {"on_each_member's_sign": {"agree": 3, "disagree": 0}, "on_each_pair's_order": {"agree": 3, "disagree": 0}, "mean_difference": -0.743, "mean_absolute_difference_as_percent_of_the_mean_size": 17.7, "mean_absolute_difference_in_changes_between_members_as_percent_of_their_mean_size": 11.1}}}]}